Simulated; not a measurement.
{"formula": "Be(H2PO2)2", "space_group": "P4_12_12", "property": "Bader charges", "method": {"name": "r²SCAN+rVV10, with Bader's analysis of the density", "program": "our DFT code", "known_error": "In our tests on over 100 crystals, our DFT code's and VASP's mean charges of an element differed by 0.01 e in the median, and by about 0.3 e at most, in perchlorates, where our DFT code's match a calculation with all the electrons."}, "notes": ["A Bader charge is not an oxidation state: in a salt it's usually smaller, and in an alloy it also counts how the atoms share the space.", "Our own script averages the atoms' charges, and gives any maximum of the density on a bond between two like atoms of a non-metal or metalloid to those atoms.", "The remaining notes are on the crystal's structure and ground state.", "The gap in r²SCAN+rVV10 is typically 20 to 30% too narrow, by our tests."], "values": {"mean_charges_e": {"Be": 1.77, "H": -0.56, "P": 3.45, "O": -1.61}, "mean_basin_volumes_Å3": {"Be": 1.3, "H": 9.8, "P": 4.7, "O": 17.2}}, "structure": {"cell": {"a": 4.998, "c": 19.024}, "sites": [["Be", "4a", 0.01, 0.01, 0], ["H", "8b", 0.0075, 0.1623, 0.1851], ["H", "8b", 0.018, 0.4378, 0.3543], ["P", "8b", 0.0036, 0.4411, 0.1752], ["O", "8b", 0.0565, 0.2197, 0.9362], ["O", "8b", 0.0617, 0.7113, 0.9715]], "relaxed_in": "r²SCAN+rVV10", "starting_structure": "a measured one from the Crystallography Open Database"}, "ground_state": {"method": "r²SCAN+rVV10", "program": "our DFT code", "energy_above_hull_meV_per_atom": 32, "magnetic_order": "none"}, "notes_on_the_results": {"notes": ["The remaining notes are on the crystal's structure and ground state.", "Its volume ends 6% smaller than in the measured structure from which it began. The calculation leaves out thermal and zero-point expansion."]}, "run_times": {"this_property": ["Our DFT code, r²SCAN+rVV10 single point with Bader charges (44 atoms, 98 k-points): 21 s on 16 vCPUs (AMD EPYC)."]}}